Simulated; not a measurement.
{"formula": "Ag2Al2TeS3", "space_group": "C2", "property": "orbital make-up of the electronic states", "method": {"name": "r²SCAN, with Löwdin's projections of the states", "program": "our DFT code", "known_error": "In our tests on 61 crystals, our DFT code and VASP agreed within 0.05 eV on a centre and 1 point on a share nine times in ten, but another choice of orbitals often changes a share by 10 to 60% of itself, and typically moves a centre by 0.1 eV, or by 0.3 for an early metal's d and 0.7 for a metal's p."}, "notes": ["Our DFT code projects the states on free atoms' orbitals, made orthogonal by Löwdin's method, and our own script averages over energy, so counts and shares are approximate.", "A shell's centre is the mean energy of the middle 80% of its filled states, over all its element's atoms, and its marks are the means around their 10% and 90% points. Its count includes its share of the bonds, so a formally empty shell has one too.", "Energies are from the valence-band top, and states are counted down to −12 eV, or −17 for Al 3p, Te 5s, Te 5p and S 3p. A shell may have gaps between its marks, so its centre is a mean and needn't be a level. Weight in a distant band can pull a mark far out, and the centre too.", "The shares of the highest filled and the lowest empty state are means over any states that are degenerate with them. Those within 0.3 eV can differ, since a flatter band nearby can outweigh that state.", "These states are calculated without spin–orbit coupling, which would split Te 5p.", "The remaining notes are on the crystal's structure and ground state.", "r²SCAN puts Cu's and Ag's filled d levels too high, so such a compound's gap is typically 0.6 to 1.1 eV too narrow, and can close."], "caution": "Some of these results are doubtful; see the notes after them.", "values": {"filled_shells": {"Ag 4d": {"electrons_per_atom": 9.9, "centre_eV": -2.93, "lower_mark_eV": -4.1, "upper_mark_eV": -1.2}, "Al 3p": {"electrons_per_atom": 1.7, "centre_eV": null, "lower_mark_eV": null, "upper_mark_eV": -1.6}, "Te 5s": {"electrons_per_atom": 1.7, "centre_eV": -10.73, "lower_mark_eV": -10.8, "upper_mark_eV": -7.2}, "Te 5p": {"electrons_per_atom": 4.6, "centre_eV": -1.96, "lower_mark_eV": -4.5, "upper_mark_eV": -0.1}, "S 3p": {"electrons_per_atom": 4.8, "centre_eV": -3.17, "lower_mark_eV": -5.4, "upper_mark_eV": -0.7}}, "shares_within_0.3_eV_of_the_valence_band_top_percent": {"Te 5p": 40, "S 3p": 30, "Ag 4d": 23, "Al 3p": 3, "the rest": 4}, "shares_within_0.3_eV_of_the_conduction_band_bottom_percent": {"Al 3p": 12, "S 3p": 4, "Te 5s": 3, "Te 5p": 1, "Ag 4d": 1, "the rest": 79}, "shares_of_the_highest_filled_state_percent": {"S 3p": 38, "Te 5p": 36, "Ag 4d": 22, "Al 3p": 2, "the rest": 3}, "shares_of_the_lowest_empty_state_percent": {"Al 3p": 10, "Te 5s": 4, "Ag 4d": 1, "the rest": 85}}, "structure": {"cell": {"a": 12.043, "b": 5.796, "c": 6.028, "beta": 117.45}, "sites": [["Ag", "4c", 0.1412, 0, 0.8708], ["Al", "4c", 0.1313, 0.544, 0.3967], ["Te", "2a", 0, 0.3008, 0], ["S", "2b", 0, 0.7446, 0.5], ["S", "4c", 0.2496, 0.2874, 0.6989]], "relaxed_in": "r²SCAN", "starting_structure": "a calculated one from the Open Quantum Materials Database"}, "ground_state": {"method": "r²SCAN", "program": "our DFT code", "energy_above_hull_meV_per_atom": 49, "magnetic_order": "none"}, "notes_on_the_results": {"notes": ["Part of Al 3p lies far down, among the s bands, which pull its lower mark down to −13.1 eV, and can pull its centre too, which comes out at −6.13 eV, so neither is given as a value.", "The rest of the states lies in shells that aren't named, such as most elements' outer s, or in no orbital, as between the atoms. At the conduction-band bottom it is so large that the named shells are a poor description. Most metals' empty p shells aren't projected on, so their neighbours' counts and shares take in part of that weight."]}, "run_times": {"this_property": ["Our DFT code, r²SCAN single point with density of states (8 atoms, 5×5×5 k-mesh, 11×11×11 k-mesh for the density of states): 25 s on 16 vCPUs (AMD EPYC)."]}}